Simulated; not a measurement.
{"formula": "Lu6UO12", "space_group": "R-3", "property": "infrared spectrum", "method": {"name": "r²SCAN, from the harmonic vibrations at Γ and the Born charges", "program": "dft", "known_error": "In our tests of r²SCAN on 200 measured infrared and Raman lines of 41 crystals, half of the frequencies were within 1.6% and nine in ten within 7%, soft ones worst, but no intensity was compared with a measurement."}, "notes": ["By symmetry, the optical modes are 9Ag + 9Eg, seen in Raman spectra alone; and 9Au + 9Eu, seen in infrared spectra alone.", "Only a few kinds of bond are examined in naming a mode's motion, so it may also stretch others.", "The lines are at their harmonic, transverse frequencies. Stability away from Γ wasn't calculated. Intensities are areas, averaged over directions and for a mole of the formula as it's written. A relative one has the largest as 100, and is null where symmetry forbids the line. Brackets give the direction of the field that is absorbed. Only the main shares of the kinetic energy are given.", "In our test on UO₂F₂, two programs' U–O stretches differed by 5 to 7%.", "The values leave out spin–orbit coupling.", "The remaining notes are on the crystal's structure and ground state.", "Where empty 5f levels set the gap, that in r²SCAN can be far narrower than a hybrid functional's, and we haven't tested it against measurement.", "With spin–orbit coupling a gap in r²SCAN is usually too narrow, so it needn't be nearer the real one than the gap without."], "structure": {"cell": {"a": 9.786, "c": 9.169}, "sites": [["Lu", "18f", 0.0348, 0.2495, 0.6399], ["U", "3a", 0, 0, 0], ["O", "18f", 0.0281, 0.2178, 0.3955], ["O", "18f", 0.0312, 0.1966, 0.884]], "relaxed_in": "r²SCAN", "starting_structure": "a calculated one from the Materials Project"}, "values": {"infrared_active_lines": 18, "strongest_line_cm-1": 344, "its_intensity_km_per_mol": 4884, "total_intensity_km_per_mol": 15709, "highest_polar_longitudinal_frequency_cm-1": 667, "lines": [{"frequency_cm-1": 85, "symmetry": "Eg", "relative_intensity": null, "raman_active": true, "kinetic_energy": "Lu 93%"}, {"frequency_cm-1": 96, "symmetry": "Au (∥ c)", "relative_intensity": 0, "raman_active": false, "kinetic_energy": "Lu 94%"}, {"frequency_cm-1": 101, "symmetry": "Eu (⊥ c)", "relative_intensity": 5, "raman_active": false, "kinetic_energy": "Lu 63%, U 24%"}, {"frequency_cm-1": 110, "symmetry": "Ag", "relative_intensity": null, "raman_active": true, "kinetic_energy": "Lu 91%"}, {"frequency_cm-1": 118, "symmetry": "Ag", "relative_intensity": null, "raman_active": true, "kinetic_energy": "Lu 98%"}, {"frequency_cm-1": 120, "symmetry": "Eg", "relative_intensity": null, "raman_active": true, "kinetic_energy": "Lu 96%"}, {"frequency_cm-1": 127, "symmetry": "Au (∥ c)", "relative_intensity": 0, "raman_active": false, "kinetic_energy": "U 62%, Lu 29%"}, {"frequency_cm-1": 138, "symmetry": "Eu (⊥ c)", "relative_intensity": 7, "raman_active": false, "kinetic_energy": "Lu 50%, O 27%, U 22%"}, {"frequency_cm-1": 151, "symmetry": "Ag", "relative_intensity": null, "raman_active": true, "kinetic_energy": "Lu 90%"}, {"frequency_cm-1": 165, "symmetry": "Eu (⊥ c)", "relative_intensity": 3, "raman_active": false, "kinetic_energy": "Lu 94%"}, {"frequency_cm-1": 178, "symmetry": "Au (∥ c)", "relative_intensity": 0, "raman_active": false, "kinetic_energy": "Lu 83%"}, {"frequency_cm-1": 184, "symmetry": "Eg", "relative_intensity": null, "raman_active": true, "kinetic_energy": "Lu 84%, O 16%"}, {"frequency_cm-1": 236, "symmetry": "Au (∥ c)", "relative_intensity": 24, "raman_active": false, "kinetic_energy": "O 85%"}, {"frequency_cm-1": 245, "symmetry": "Eu (⊥ c)", "relative_intensity": 2, "raman_active": false, "kinetic_energy": "O 68%, U 22%"}, {"frequency_cm-1": 254, "symmetry": "Eg", "relative_intensity": null, "raman_active": true, "kinetic_energy": "O 81%, Lu 19%"}, {"frequency_cm-1": 264, "symmetry": "Ag", "relative_intensity": null, "raman_active": true, "kinetic_energy": "O 83%, Lu 17%"}, {"frequency_cm-1": 321, "symmetry": "Eg", "relative_intensity": null, "raman_active": true, "kinetic_energy": "O 97%", "motion": "stretches Lu–O"}, {"frequency_cm-1": 330, "symmetry": "Au (∥ c)", "relative_intensity": 26, "raman_active": false, "kinetic_energy": "O 95%", "motion": "stretches Lu–O"}, {"frequency_cm-1": 344, "symmetry": "Eu (⊥ c)", "relative_intensity": 100, "raman_active": false, "kinetic_energy": "O 92%", "motion": "stretches Lu–O"}, {"frequency_cm-1": 350, "symmetry": "Ag", "relative_intensity": null, "raman_active": true, "kinetic_energy": "O 99%", "motion": "stretches Lu–O"}, {"frequency_cm-1": 370, "symmetry": "Au (∥ c)", "relative_intensity": 25, "raman_active": false, "kinetic_energy": "O 96%", "motion": "stretches Lu–O"}, {"frequency_cm-1": 375, "symmetry": "Eu (⊥ c)", "relative_intensity": 18, "raman_active": false, "kinetic_energy": "O 94%", "motion": "stretches Lu–O"}, {"frequency_cm-1": 387, "symmetry": "Eg", "relative_intensity": null, "raman_active": true, "kinetic_energy": "O 99%", "motion": "stretches Lu–O"}, {"frequency_cm-1": 390, "symmetry": "Ag", "relative_intensity": null, "raman_active": true, "kinetic_energy": "O 100%", "motion": "stretches Lu–O"}, {"frequency_cm-1": 403, "symmetry": "Eg", "relative_intensity": null, "raman_active": true, "kinetic_energy": "O 99%", "motion": "stretches Lu–O"}, {"frequency_cm-1": 408, "symmetry": "Au (∥ c)", "relative_intensity": 7, "raman_active": false, "kinetic_energy": "O 96%", "motion": "stretches Lu–O"}, {"frequency_cm-1": 415, "symmetry": "Eu (⊥ c)", "relative_intensity": 47, "raman_active": false, "kinetic_energy": "O 95%", "motion": "stretches Lu–O"}, {"frequency_cm-1": 470, "symmetry": "Ag", "relative_intensity": null, "raman_active": true, "kinetic_energy": "O 99%", "motion": "stretches Lu–O"}, {"frequency_cm-1": 512, "symmetry": "Eg", "relative_intensity": null, "raman_active": true, "kinetic_energy": "O 99%"}, {"frequency_cm-1": 512, "symmetry": "Au (∥ c)", "relative_intensity": 4, "raman_active": false, "kinetic_energy": "O 98%", "motion": "stretches Lu–O"}, {"frequency_cm-1": 522, "symmetry": "Ag", "relative_intensity": null, "raman_active": true, "kinetic_energy": "O 99%", "motion": "stretches Lu–O"}, {"frequency_cm-1": 533, "symmetry": "Eu (⊥ c)", "relative_intensity": 22, "raman_active": false, "kinetic_energy": "O 96%", "motion": "stretches Lu–O and U–O"}, {"frequency_cm-1": 579, "symmetry": "Eu (⊥ c)", "relative_intensity": 21, "raman_active": false, "kinetic_energy": "O 97%", "motion": "stretches Lu–O"}, {"frequency_cm-1": 585, "symmetry": "Au (∥ c)", "relative_intensity": 10, "raman_active": false, "kinetic_energy": "O 96%", "motion": "stretches Lu–O"}, {"frequency_cm-1": 632, "symmetry": "Eg", "relative_intensity": null, "raman_active": true, "kinetic_energy": "O 99%", "motion": "stretches Lu–O"}, {"frequency_cm-1": 734, "symmetry": "Ag", "relative_intensity": null, "raman_active": true, "kinetic_energy": "O 100%", "motion": "stretches U–O and Lu–O"}]}, "ground_state": {"method": "r²SCAN", "program": "dft", "energy_above_hull_meV_per_atom": 0, "magnetic_order": "none"}, "notes_on_the_results": {"notes": ["The Born charges, as means over directions and each element's atoms, are 3.79 for Lu, 5.85 for U and −2.38 for O. A line's dipole needn't follow from the mean Born charges, since their principal values run from −3.78 to −1.35 for O."]}, "run_times": {"this_property": ["r²SCAN DFPT Γ-point phonons, permittivity and Born charges with their ground state (19 atoms, 81 k-points, 200-point k-mesh for the field's response in a reduced basis): 3.6 min on one H100 GPU."]}}